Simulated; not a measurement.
{"formula": "RbCd2F6", "space_group": "P-31m", "property": "electric field gradients and quadrupole couplings", "method": {"name": "r²SCAN", "program": "dft", "known_error": "In our tests on 74 crystals, none a known magnet or with a U, 83 quadrupole couplings lay typically 10% from the measured ones, but small ones can be far off, and in four salts with nearly degenerate d orbitals Fe's Mössbauer splittings were mostly 1.6 to 3 times too large."}, "notes": ["The gradients are for atoms at rest. Vzz is the tensor's principal value of largest size. A coupling is the size of eQVzz/h, for the isotope's tabulated quadrupole moment Q (Stone, IAEA, INDC(NDS)-0833, 2021).", "The gradients are those of the magnetic state, whose order, uneven filling of the orbitals or slight distortion can give a site a gradient or an asymmetry that the structure's symmetry forbids. Where it makes a site's atoms differ, the largest is given. An NQR line leaves out the hyperfine field of that order, which would split it.", "The remaining notes are on the crystal's structure and ground state.", "r²SCAN can give a metal moments that are too large, or that the real one lacks, and can choose the wrong order."], "caution": "Some of these results are doubtful; see the notes after them.", "structure": {"cell": {"a": 5.887, "c": 5.829}, "sites": [["Rb", "1a", 0, 0, 0], ["Cd", "2d", "1/3", "2/3", 0.5], ["F", "6k", 0.381, 0, 0.2996]], "relaxed_in": "r²SCAN", "starting_structure": "a calculated one from the Alexandria database"}, "values": {"sites": {"Rb": {"Vzz_1e21_V_per_m2": -1.0, "asymmetry": 0.0, "Vzz_axis": "along c", "isotope": "87Rb", "quadrupole_coupling_size_MHz": 3.23, "highest_NQR_line_MHz": 1.61}, "Cd": {"Vzz_1e21_V_per_m2": 3.26, "asymmetry": 0.0}, "F": {"Vzz_1e21_V_per_m2": 11.3, "asymmetry": 0.52}}}, "ground_state": {"method": "r²SCAN", "program": "dft", "energy_above_hull_meV_per_atom": 92, "magnetic_order": "ferromagnetic", "kind_of_order_is_decided_in_this_method": false}, "notes_on_the_results": {"notes": ["At Cd and F, a coarser mesh of k-points may change the gradient by up to a quarter, or by 0.04 × 10²¹ V/m² where it is small.", "The remaining notes are on the crystal's structure and ground state.", "The magnetic order is undecided, since a rougher run with opposed spins, which are slight within the atomic spheres, ended near or below parallel spins and wasn't followed up.", "The crystal's carriers and moments are those of holes in its anions' p bands. A functional without exact exchange spreads such holes too far, and so can a hybrid on the same symmetric structure. A real crystal would probably trap them, on single anions or in bonds between two, and not be a magnetic metal."]}, "run_times": {"this_property": ["r²SCAN single point with electric field gradients, 2 runs (9 atoms, spin-polarised): 18 s (1,200 k-points) and 80 s (14×14×14 k-mesh) on 16 vCPUs."]}}